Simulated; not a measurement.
{"formula": "Sr2TiPt4Ge3", "space_group": "P-4m2", "property": "magnetic ground state among collinear orders", "method": {"name": "r²SCAN", "program": "dft", "known_error": "On metals with no moment on V to Ni or in an f shell in our tests, it told rightly whether a magnet has a net moment or is an antiferromagnet in 4 of 7, gave moments to 7 of 18 that have no magnetic order, and made weak magnets' moments several times too large. Its competing phases and elements may have used any of our builds. Put on one zero, their energies agreed within 0.13 meV per atom in nine of ten, but about one magnetic run in fifty ended in another state."}, "notes": ["The moments are spins alone, and a site's is that within a sphere whose radius is about 0.4 of its atom's shortest bond.", "A label such as Pt3 counts that element's sites, in the structure's order.", "The values with spin–orbit coupling rest on a further run, with no atom moved and the spins started along c. All the others leave it out.", "r²SCAN can give a metal moments that are too large, or that the real one lacks, and can choose the wrong order."], "caution": "Some of these results are doubtful; see the notes after them.", "structure": {"cell": {"a": 4.352, "c": 10.422}, "sites": [["Sr", "2g", 0, 0.5, 0.2551], ["Ti", "1a", 0, 0, 0], ["Pt", "1c", 0.5, 0.5, 0.5], ["Pt", "1d", 0, 0, 0.5], ["Pt", "2g", 0, 0.5, 0.8666], ["Ge", "1b", 0.5, 0.5, 0], ["Ge", "2g", 0, 0.5, 0.6272]], "relaxed_in": "r²SCAN", "starting_structure": "a calculated one from the Alexandria database"}, "values": {"magnetic_order": "antiferromagnetic", "kind_of_order_is_decided_in_this_method": false, "net_moment_μB_per_formula_unit": 0.0, "site_moments_μB": {"Ti": [0.69, -0.69], "Pt3": [0.03, -0.03]}, "with_spin_orbit": {"sizes_of_spin_moments_μB": {"Ti": 0.6}}, "without_it_on_the_same_k_points": {"sizes_of_spin_moments_μB": {"Ti": 0.66}}, "list_of_orders": [{"order": "spins opposed in none of the Ti–Ti pairs at 4.35 Å and half at 10.42 Å", "energy_meV_per_magnetic_atom": -3.5}, {"order": "the ground state's order (spins opposed in none of the Ti–Ti pairs at 4.35 Å and all at 10.42 Å)", "energy_meV_per_magnetic_atom": -0.5}, {"order": "parallel spins", "energy_meV_per_magnetic_atom": 0}, {"order": "spins opposed in 1/4 of the Ti–Ti pairs at 4.35 Å and none at 10.42 Å", "energy_meV_per_magnetic_atom": 3.4}]}, "ground_state": {"method": "r²SCAN", "program": "dft", "energy_above_hull_meV_per_atom": 90}, "notes_on_the_results": {"notes": ["By their coarse meshes of k-points, the list's energies can be several meV off.", "The magnetic order is undecided, since the lowest states are too close to rank with confidence. One of them has a net moment of 1.0 μB per formula unit, and the values are for another. Spins are parallel out to 9.73 Å, and opposed in all of the Ti–Ti pairs at 10.42 Å and in all at 11.29 Å. The spins form alternating (001) layers, 10.4 Å apart.", "This is the lowest state found from nine collinear starts. The list's distances and energies, per Ti, are from rougher runs with fewer k-points, on the structure relaxed from parallel spins. With the full k-points, and relaxed only where that promised a gain, this state lies 3.4 meV per Ti below parallel spins. Relaxing this order promised next to no gain, so its structure is the one to which the parallel start relaxed. The order that is lowest in the list ends 1.9 meV per Ti above this one. The list leaves out further states, from +15.6 up."]}}